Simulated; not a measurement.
{"formula": "TiCr2", "space_group": "P6_3/mmc", "property": "the elastic constants, and the bulk, shear and Young's moduli", "method": {"name": "small strains, starting from the crystal as relaxed in vdW-DF2", "program": "VASP 6.6.1", "run_in": "vdW-DF2", "as_run": ["VASP strained the relaxed crystal, in vdW-DF2."], "in_general": "The cell is strained slightly along each independent direction, its atoms are relaxed, and the elastic constants are read from the stresses, in the ground state's own method and magnetic order. The moduli are Hill's means for a dense polycrystal at 0 K. They say how a perfect crystal gives at first, and nothing of when it yields or breaks. Our DFT code, VASP or ABINIT gives the forces and stresses, and our own scripts fit the constants to them. Outside our DFT code they also relax the atoms, and they correct VASP's stress for its cutoff."}, "notes": ["VASP strained the relaxed crystal, in vdW-DF2."], "structure": {"cell": {"a": 4.958, "c": 7.932}, "sites": [["Ti", "4f", "1/3", "2/3", 0.0606], ["Cr", "2a", 0, 0, 0], ["Cr", "6h", 0.8297, 0.6594, 0.25]], "relaxed_in": "vdW-DF2", "starting_structure": "a measured one from the Crystallography Open Database"}, "values": {"bulk_modulus_in_GPa": 180, "shear_modulus_in_GPa": 59, "Young's_modulus_in_GPa": 159}, "notes_on_the_results": {"notes": ["Elastic constants in GPa (atoms relaxed under strains of about 2%, x along a and y in the plane of a and b): C₁₁ = 277, C₁₂ = 131, C₁₃ = 136, C₃₃ = 263, C₄₄ = 44.8.", "A polycrystal, by Hill's mean: bulk modulus 180 GPa, shear modulus 58.7 GPa, Young's modulus 159 GPa, Poisson's ratio 0.35."]}, "run_times": {"this_calculation": ["The learned potential PET-OMat, finite-difference Hessian to precondition DFT's relaxation, 4 runs (12 atoms): 8 to 11 s each on 4 vCPUs (AMD EPYC), summing to 38 s.", "VASP, vdW-DF2 relaxation in a fixed cell for the elastic constants, 4 runs (12 atoms, 1,152 k-points): from 13 min (2 steps) to 61 min (3 steps) on 16 vCPUs (AMD EPYC), summing to 2.2 h.", "Together these used 35 vCPU-hours."]}}